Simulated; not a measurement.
{"formula": "BaPbP2O7", "space_group": "Pnma", "property": "orbital make-up of the electronic states", "method": {"name": "r²SCAN, with Löwdin's projections of the states", "program": "our DFT code", "known_error": "In our tests on 61 crystals, our DFT code and VASP agreed within 0.05 eV on a centre and 1 point on a share nine times in ten, but another choice of orbitals often changes a share by 10 to 60% of itself, and typically moves a centre by 0.1 eV, or by 0.3 for an early metal's d and 0.7 for a metal's p."}, "notes": ["Our DFT code projects the states on free atoms' orbitals, made orthogonal by Löwdin's method, and our own script averages over energy, so counts and shares are approximate.", "A shell's centre is the mean energy of the middle 80% of its filled states, over all its element's atoms, and its marks are the means around their 10% and 90% points. Its count includes its share of the bonds, so a formally empty shell has one too.", "What a shell has below the lowest energy that is counted, as in the 2s bands of N, O and F, is left out, so its count can be short.", "Energies are from the valence-band top, and states are counted down to −12 eV, or −17 for Ba 5p and Pb 6s. A shell may have gaps between its marks, so its centre is a mean and needn't be a level. Weight in a distant band can pull a mark far out, and the centre too.", "The shares of the highest filled and the lowest empty state are means over any states that are degenerate with them. Those within 0.3 eV can differ, since a flatter band nearby can outweigh that state.", "The rest of the states lies in shells that aren't named, such as most elements' outer s, or in no orbital, as between the atoms. Most metals' empty p shells aren't projected on, so their neighbours' counts and shares take in part of that weight.", "The empty d shell of Ba is projected on for the shares, and not for the counts.", "The d shell of Ba is wide enough to take in part of the neighbours' states, so its weight in the filled states can be too high.", "These states are calculated without spin–orbit coupling, which would split Ba 5p and Pb 6p.", "The remaining notes are on the crystal's structure and ground state.", "The gap in r²SCAN is typically 20 to 30% too narrow, by our tests.", "With spin–orbit coupling a gap in r²SCAN is usually too narrow, so it needn't be nearer the real one than the gap without."], "caution": "The crystal's structure or ground state is in some doubt; see the notes after the results.", "values": {"filled_shells": {"Ba 5p": {"electrons_per_atom": 5.9, "centre_eV": -9.71, "lower_mark_eV": -10.0, "upper_mark_eV": -7.8}, "Pb 6s": {"electrons_per_atom": 1.9, "centre_eV": -4.74, "lower_mark_eV": -7.0, "upper_mark_eV": -0.3}, "Pb 6p": {"electrons_per_atom": 0.8, "centre_eV": -3.07, "lower_mark_eV": -5.7, "upper_mark_eV": -1.3}, "P 3p": {"electrons_per_atom": 1.1, "centre_eV": -4.89, "lower_mark_eV": -8.8, "upper_mark_eV": -2.4}, "O 2p": {"electrons_per_atom": 5.1, "centre_eV": -2.4, "lower_mark_eV": -6.1, "upper_mark_eV": -0.4}}, "shares_within_0.3_eV_of_the_valence_band_top_percent": {"O 2p": 91, "Pb 6s": 6, "Ba 5d": 1, "the rest": 2}, "shares_within_0.3_eV_of_the_conduction_band_bottom_percent": {"Pb 6p": 74, "O 2p": 7, "Ba 5d": 4, "P 3p": 1, "the rest": 14}, "shares_of_the_highest_filled_state_percent": {"O 2p": 99, "the rest": 1}, "shares_of_the_lowest_empty_state_percent": {"Pb 6p": 72, "O 2p": 5, "Ba 5d": 3, "the rest": 19}}, "structure": {"cell": {"a": 9.132, "b": 5.63, "c": 13.458}, "sites": [["Ba", "4c", 0.1582, 0.25, 0.2397], ["Pb", "4c", 0.1367, 0.25, 0.9116], ["P", "4c", 0.0429, 0.25, 0.6799], ["P", "4c", 0.2827, 0.25, 0.5342], ["O", "4c", 0.1142, 0.25, 0.5704], ["O", "4c", 0.2768, 0.25, 0.4217], ["O", "4c", 0.3785, 0.25, 0.8366], ["O", "8d", 0.0931, 0.0277, 0.735], ["O", "8d", 0.1434, 0.5261, 0.0742]], "relaxed_in": "r²SCAN", "starting_structure": "a calculated one from the Materials Project"}, "ground_state": {"method": "r²SCAN", "program": "our DFT code", "energy_above_hull_meV_per_atom": 0, "magnetic_order": "none"}, "notes_on_the_results": {"notes": ["The highest energy at which Ba 5p holds most of the states is −9.59 eV, and the next band begins 0.10 eV above that.", "The remaining notes are on the crystal's structure and ground state.", "The ground state's band edges weren't searched for again with spin–orbit coupling, so its gap with that may be too wide."]}, "run_times": {"this_property": ["Our DFT code, r²SCAN single point with density of states, 2 runs (44 atoms, 45 k-points, 300-point k-mesh for the density of states): 89 s to 2.0 min each on 16 vCPUs (AMD EPYC).", "Of these, the runs added for the analysis of the shells (methods run: r²SCAN) used 33 vCPU-minutes.", "Of these, the runs added for the analysis of the band edges (methods run: r²SCAN) used 24 vCPU-minutes.", "A calculation may also rest on runs that weren't added for it."]}}